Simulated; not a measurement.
{"formula": "AgIn5Se8", "space_group": "P-42m", "property": "self-trapping of a carrier as a small polaron", "of": {"carrier": "hole"}, "method": {"name": "r²SCAN+rVV10 supercell at one k-point, searched from several distortions in PBEsol, with the carrier's self-interaction avoided by taking its energy from an orbital of the distorted, neutral cell and its forces from a run with a twentieth of it, and corrected for the cell's size", "program": "VASP 6.6.1, with our DFT code for the permittivities, and pydefect 0.10.1 for the correction", "known_error": "In 34 cases in oxides and halides, of which only three were free holes, it agreed with measurement on whether a carrier traps itself."}, "notes": ["The remaining notes are on the crystal's structure and ground state.", "A real form can lie above another if it is made at high pressure or temperature. DFT can also misrank two forms, as r²SCAN puts rutile above anatase, and hcp Co above bcc.", "r²SCAN+rVV10 puts Cu's and Ag's filled d levels too high, so such a compound's gap is typically 0.6 to 1.1 eV too narrow, and can close."], "caution": "Some of these results are doubtful; see the notes after them.", "structure": {"cell": {"a": 5.799, "c": 11.761}, "sites": [["Ag", "1a", 0, 0, 0], ["In", "1b", 0.5, 0.5, 0.5], ["In", "4m", 0, 0.5, 0.2453], ["Se", "4n", 0.225, 0.225, 0.3883], ["Se", "4n", 0.2754, 0.2754, 0.8836]], "relaxed_in": "r²SCAN+rVV10", "starting_structure": "a measured one from the Crystallography Open Database"}, "values": {"trapping_energy_eV": null}, "ground_state": {"method": "r²SCAN+rVV10", "program": "our DFT code", "energy_above_hull_meV_per_atom": 6, "magnetic_order": "none"}, "notes_on_the_results": {"notes": ["The supercell has 56 atoms, and its images lie 11.6 Å apart. In that cell, at one mean-value k-point, away from Γ, VASP relaxed five starting distortions with PBEsol, and then with r²SCAN+rVV10 the lowest that stayed localised and the likeliest that didn't. In r²SCAN+rVV10, at that k-point, the undistorted cell's highest filled orbital is 69% on Se and 27% on Ag, counting only what lies within spheres about the atoms. The hole's level is the energy of the highest filled orbital of the distorted, neutral cell.", "The numbers below aren't settled, and the hole may not be trapped at all, since it is spread over many atoms, and bound only by the correction for the cell's size.", "The hole may trap itself, but gains only 0.06 eV over a free one at the valence-band top, which is within this method's error. Its level lies 0.22 eV above that edge, and the distortion costs 0.16 eV of that. But here the hole lies on a row of Se atoms, 8.20 Å apart, that runs right through the supercell and its images, though the correction for the cell's size takes it for a point charge. So its shape and its level's depth can't be trusted, and its gain is probably too large. In Ca₃SrO₄, the one oxide whose holes we tested for this, in PBEsol, larger cells lowered the gain by up to 0.1 eV.", "14% of its orbital is on one Se, with 43% in all on three more Se and 22% in all on two Ag, up to 8.2 Å away. The first Se's 2 bonds to In, of 2.56 Å, lengthen by 0.04 Å, and its bond to Ag, of 2.64 Å, lengthens by 0.01 Å.", "These energies already include pydefect's correction for the cell's small size, mostly for the ions' polarisation beyond it. It lowers the hole's energy by 0.07 eV and deepens its level by 0.12 eV, but those parts depend on the supercell, and only the totals belong to the crystal. The correction uses a high-frequency permittivity of 7.3 to 7.4 by axis, and a static permittivity of 10.4 to 11.5 by axis.", "Other starting structures left the hole on and around one Se (one with 1 Ag and 2 In neighbours), 0.02 eV higher (too little to tell which is truly lower). Spin–orbit coupling is left out, which on Se could change the trapping energy by a tenth of an eV or more.", "Hopping barrier: not settled, since hops are searched for in PBEsol, which doesn't hold the hole in this state.", "The remaining notes are on the crystal's structure and ground state.", "The crystal lies 6 meV per atom above another structure of this formula, one built by analogy with a form of AgIn₅S₈, in space group F-43m."]}, "run_times": {"this_property": ["Our DFT code, r²SCAN single point, 2 runs (14 atoms): 17 s (32 k-points) and 29 s (100 k-points) on 4 vCPUs (AMD EPYC).", "Our DFT code, r²SCAN single point with band energies (14 atoms, 64 k-points, bands at 59 k-points): 21 s on 16 vCPUs (AMD EPYC).", "Our DFT code, r²SCAN single point with band energies (14 atoms, 64 k-points, bands at 14 k-points): 31 s on 4 vCPUs (AMD EPYC).", "Our DFT code, r²SCAN DFPT Γ-point phonons, permittivity and Born charges with their ground state (14 atoms, 100 k-points, 405-point k-mesh for the density and further k-points of its own for the field's response): 4.1 min on 16 vCPUs (AMD EPYC).", "pydefect, finite-size charge corrections, 3 runs: 2 to 4 s each on 4 vCPUs (AMD EPYC), summing to 9 s."]}}